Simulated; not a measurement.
{"formula": "Fe4CuZn4", "space_group": "I4/mmm", "property": "magnetocrystalline anisotropy and orbital moments", "method": {"name": "r²SCAN with spin–orbit coupling, in the projected form, by second variation, summed by tetrahedra, without the spins' canting", "program": "dft", "known_error": "On 20 ferromagnetic metals in our tests, given their measured structures and orders, it had the measured easy direction for 16 and the anisotropy constant within a factor of two for 10, but another order can reverse its sign. r²SCAN has no unique form for spins that can tilt. On 60 random magnets with small cells, in the DFT code but with smearing, older PAW data and coarser k-meshes, the spin–orbit part in its multicollinear form, which we trust less, differed from the projected form's by a median of 21%, and had the other sign for 6."}, "notes": ["The anisotropy is for 0 K, and includes the dipolar energy. We haven't tested the orbital moments against measurements.", "The remaining notes are on the crystal's structure and ground state.", "r²SCAN puts the magnetic metals Cr, Fe and Co too low in energy beside many of their compounds, so one that has been made can seem unstable, most of all where that element is among its competing phases.", "r²SCAN can give a metal moments that are too large, or that the real one lacks, and can choose the wrong order."], "structure": {"cell": {"a": 8.455, "c": 3.156}, "sites": [["Fe", "8i", 0.342, 0, 0], ["Cu", "2a", 0, 0, 0], ["Zn", "8h", 0.3347, 0.3347, 0]], "relaxed_in": "r²SCAN", "starting_structure": "a calculated one from the Alexandria database"}, "values": {"anisotropy_constant_MJ_per_m3": -1.15, "anisotropy_energy_meV_per_magnetic_atom": -0.2, "easy_plane_at_right_angles_to": "c", "direction_is_clear_of_the_k_point_error": true, "field_that_turns_it_out_of_the_plane_T": 2.7, "spin_magnetisation_T": 1.08, "orbital_moments_μB": {"spins along c": {"Fe": 0.046, "Cu": -0.003}, "spins along a": {"Fe": 0.055, "Cu": 0.0}}}, "ground_state": {"method": "r²SCAN", "program": "dft", "energy_above_hull_meV_per_atom": 33, "magnetic_order": "ferromagnetic"}, "notes_on_the_results": {"notes": ["Spin–orbit coupling is added to the collinear state by second variation. In r²SCAN the spin moments within atomic spheres are Fe 2.78, Zn −0.05 μB.", "The spins lie in the plane at right angles to c. Along c they cost 0.202 meV per magnetic atom more, so K = −1.15 MJ/m³, to within about 0.01 from the k-points and how they are summed.", "In meV per magnetic atom, the energy along a less that along c is made of −0.234 from spin–orbit coupling in second variation with smearing, −0.004 from removing the smearing and +0.036 from the dipolar fields between the atoms (without a sample's shape). Half the change in each element's spin–orbit energy is Fe −0.229, Cu −0.003, Zn +0.002. That splits what two elements cause together equally between them, and would add up to the first part if second order were exact.", "Orbital moments are means over a site's atoms, projected on orthogonalised (Löwdin) atomic orbitals, in second variation, and positive where parallel to the atom's spin.", "As a magnet it has no easy axis, and so no magnetic hardness.", "The dipolar part is summed over the spin density of the run without spin–orbit coupling. It leaves out each atom's field on itself, taking an atom to be all the points that lie nearest to it. With touching spheres as the atoms, it would be +0.034 meV per magnetic atom, in place of +0.036.", "In its projected form, r²SCAN sees the spin density only along the direction that is being tested, so a tilt of the spins away from that direction has no exchange field. Symmetry lets the spins cant when they lie along some of these directions. The projected form leaves out the energy of that canting, which can exceed the whole anisotropy, and reverse its sign.", "The finest k-mesh has 3,000 points. The directions' energies are summed on it by tetrahedra, which have no smearing but converge more slowly with the k-mesh. The density, the spin and orbital moments and the elements' shares have a Gaussian smearing of 0.1 eV. The PAW data and the cutoff, of 561 eV, are the defaults of the DFT code."]}, "run_times": {"this_property": ["r²SCAN single point (9 atoms, 375 k-points, spin-polarised): 29 s on 4 vCPUs (Intel Xeon).", "NumPy and SciPy, dipolar sum over the spin density: 6 s on 4 vCPUs (Intel Xeon).", "r²SCAN single point with force-theorem magnetic anisotropy, continued from the converged state (9 atoms, 375 k-points, 3,000-point k-mesh for the non-self-consistent bands, spin-polarised): 3.8 min on 4 vCPUs (Intel Xeon).", "Together these used 17 vCPU-minutes."]}}